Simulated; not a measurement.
{"formula": "Y3NiRu", "space_group": "Pmmn", "property": "optical response and colour of a metal", "method": {"name": "r²SCAN", "program": "dft", "known_error": "In our tests on 21 metals, its reflectance near 633 nm missed the measured one by 4 percentage points in the median, but by 19 to 28 in copper, TiN and AuAl₂, and in an earlier test by 38 in VN."}, "notes": ["The spectrum is that of independent particles, without local fields or spin–orbit coupling. The free electrons' damping isn't calculated, but taken as 0.1 eV. The transitions between bands are smeared by 0.1 eV, and their lifetimes, which would smooth peaks and dips, are left out.", "A reflectance is a flat surface's at normal incidence, and the colour is that of its mirror reflection in daylight. They and ε are means over polarisations. The film is free-standing and has that mean ε, and the sunlight is AM1.5G. The sphere is far smaller than the wavelength, and a value for a range is a mean over photon energy.", "The lowest plasmon is taken as the first energy at which ε₁ rises through zero with an ε₂ under 2, or under 5 if that zero is sharp. The strongest peak of energy loss can lie far higher. Over 8 eV ε₁ often grazes zero, so the plasmon can be many eV wide, and another zero could have counted. Its energy hasn't been tested against measurement."], "values": {"unscreened_plasma_energy_of_free_electrons_eV": 2.73, "least_unscreened_plasma_energy_over_polarisations_eV": 2.45, "polarisation_of_plasmon_and_onset": "along a", "lowest_plasmon_eV": 13.51, "interband_onset_eV": null, "reflectance_percent": {"450 nm": 53, "550 nm": 56, "633 nm": 56, "650 nm": 57}, "permittivity_at_633_nm": {"ε1": -1.4, "ε2": 21}, "interband_ε2": {"0.5 eV": 43, "0.75 eV": 38, "1 eV": 36, "1.25 eV": 31, "1.5 eV": 27, "2 eV": 21, "3 eV": 14, "5 eV": 5.6}, "plasmonic_quality_−ε1/ε2_at_633_nm": 0.06, "colour_CIELAB": {"L*": 80, "a*": -1, "b*": 2, "C*": 2}, "sunlight_absorbed_by_an_opaque_piece_percent": 43, "daylight_through_a_10_nm_film_percent": 22, "width_of_hyperbolic_range_eV": 0.0, "absorption_of_a_small_sphere_in_water_um2_per_um3": {"400 to 700 nm": 15, "700 to 1350 nm": 4.8}, "mean_interband_ε2_from_800_to_2500_nm": 34}, "structure": {"origin_choice": 2, "cell": {"a": 4.156, "b": 9.003, "c": 6.093}, "sites": [["Y", "2a", 0.25, 0.25, 0.2483], ["Y", "4e", 0.25, 0.0543, 0.7413], ["Ni", "2b", 0.25, 0.75, 0.0425], ["Ru", "2b", 0.25, 0.75, 0.4435]], "relaxed_in": "r²SCAN", "starting_structure": "a calculated one from the Alexandria database"}, "ground_state": {"method": "r²SCAN", "program": "dft", "energy_above_hull_meV_per_atom": 70, "magnetic_order": "none"}, "notes_on_the_results": {"notes": ["The free electrons' plasma energy is 2.73 eV (2.9 along a, 2.5 along b and 2.8 along c). The plasmon is given for light polarised along a, where the crystal conducts best. That polarisation's ε₁ first rises through zero at 0.58 eV, but with an ε₂ of 33 that is too damped to count as a plasmon. The lowest zero that is sharp, or has little loss, is the plasmon at 13.51 eV.", "For light polarised along a, the ε₂ of the transitions between bands is already over 1 at 0.3 eV, the lowest energy that is looked at, so no onset is given. A clear window, in which it stays under 1 just above the plasmon, is looked for only where the plasmon lies under 5 eV.", "At 633 nm, by axis, ε is 2.5 + 21i along a, 4.2 + 19i along b and −11 + 23i along c. Depending on the polarisation, it reflects 53% along a, 50% along b and 66% along c, a contrast of 16 points.", "The absorption of a small sphere of it in water has no strong, clear peak between 0.5 and 5 eV, but rises to 93 μm² per μm³ by 5 eV. The sphere's plasmon needs ε₁ near −3.5 and a small ε₂.", "From 1.40 eV to 2.97 eV, ε₁ is negative for one polarisation and positive for another, and that is the widest of several such stretches. But to count as hyperbolic it has to be larger in size than ε₂ in both, and no such range is 0.05 eV wide. Within that stretch it comes nearest at 1.71 eV, where ε is 5.1 + 23i along a, 6.4 + 21i along b and −11 + 34i along c."]}, "run_times": {"this_property": ["r²SCAN single point with independent-particle optics (10 atoms, 280 k-points, 140-point k-mesh for the optics, 185 bands, k·p interpolation between the k-points): 75 s on 4 vCPUs (AMD EPYC)."]}}